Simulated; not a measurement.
{"formula": "Nd2Zr2O7", "space_group": "Fd-3m", "property": "the optical frequencies, with the atoms that move in each", "method": {"name": "lattice dynamics at Γ, starting from the crystal as relaxed in optB86b-vdW", "program": "VASP 6.6.1", "run_in": "optB86b-vdW", "as_run": ["VASP calculated the vibrations at Γ from displacements in optB86b-vdW, for the relaxed crystal."], "in_general": "The harmonic frequencies at the zone centre of the primitive cell are calculated in the ground state's own method and magnetic order, for a metal or an insulator. They leave out the longitudinal shift, anharmonicity and the rest of the zone, so they can't show that a crystal is stable. Against 15 or more crystals' measurements, r²SCAN's and HSE06's highest frequency was typically 2 or 3% off, more if soft. Our DFT code gives the force constants, or VASP the forces on displaced atoms, from which our own scripts take them. The scripts impose the crystal's symmetry and the acoustic sum rule, and find the modes.", "caveats": ["Our PAW files hold the 4f electrons of Nd in the core, as those of a trivalent ion, so its 4f moments and levels are left out unless a method treats that shell by name."]}, "notes": ["VASP calculated the vibrations at Γ from displacements in optB86b-vdW, for the relaxed crystal."], "values": {"lowest_optical_vibration_at_Γ_in_cm⁻¹": 48, "highest_vibration_at_Γ_without_the_longitudinal_shift_in_cm⁻¹": 740}, "structure": {"origin_choice": 2, "cell": {"a": 10.7}, "sites": [["Nd", "16c", 0, 0, 0], ["Zr", "16d", 0.5, 0.5, 0.5], ["O", "8a", 0.125, 0.125, 0.125], ["O", "48f", 0.415, 0.125, 0.125]], "relaxed_in": "optB86b-vdW", "starting_structure": "a measured one from the Crystallography Open Database"}, "notes_on_the_results": {"notes": ["Optical vibrations at Γ in cm⁻¹, each with the element that has the largest share of its kinetic energy: 48 (×3, 99% Nd), 86 (×2, 88% Nd), 92 (×3, 49% Zr), 121 (×3, 82% Nd), 128 (×3, 94% Zr), 130 (×2, 65% O), 187 (×3, 47% Zr), 209 (×3, 93% O), 236 (78% Nd), 246 (×3, 100% O), 284 (×3, 97% O), 285 (92% Zr), 304 (×3, 100% O), 323 (×2, 100% O), 325 (×3, 51% Zr), 350 (85% O), 382 (×2, 60% Zr), 384 (×3, 90% O), 404 (×3, 100% O), 480 (100% O), 492 (×3, 91% O), 522 (×3, 100% O), 555 (×3, 100% O), 561 (×3, 98% O), 740 (×3, 100% O). In a polar crystal these are the transverse frequencies.", "Each element's frequency in cm⁻¹, if one of its atoms moved in every primitive cell, all in step, with the other atoms held, as a root mean square over sites and directions: Nd 137, Zr 232 and O 423. The root mean square of all the frequencies at Γ, with the three acoustic ones as zero, is 357 cm⁻¹."]}, "run_times": {"this_calculation": ["VASP, optB86b-vdW forces in one displaced cell for Γ phonons, 6 runs (22 atoms, 3×3×3 k-mesh): 2.2 to 4.8 min each on 16 vCPUs, summing to 21 min."]}}